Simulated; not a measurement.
{"formula": "MgGa5O8", "space_group": "F-43m", "property": "surface energy and work function", "of": {"face": "(1 1 0)", "termination": "half a plane of O, with half a plane of Ga at 0.12 Å, half a plane of O at 0.27 Å and MgGa3O4 at 1.63 Å beneath it as cut"}, "method": {"name": "r²SCAN on a slab", "program": "dft", "known_error": "In our r²SCAN tests, work functions were 0.2 eV too low on average and up to 0.7 (37 faces of 16 crystals), and five elements' mean surface energies within 21% of measurement; compounds' are untested."}, "notes": ["The surface stress is rough: in our test on one face of a metal, it went from 0.8 to 1.9 N/m with the mesh and the thickness.", "The cut isn't flat, but goes round some atoms.", "The cut breaks 20.0 Ga–O (1.98 to 2.00 Å) bonds per nm², for the two new faces together.", "The slab is bare and stoichiometric. A learned potential (PET-OMat) chose its cut and starting positions, from which r²SCAN relaxed it, with its middle held. A reconstruction may have been missed, and no other thickness was tried."], "caution": "Some of these results are doubtful; see the notes after them.", "structure": {"cell": {"a": 8.416}, "sites": [["Mg", "4a", 0, 0, 0], ["Ga", "4c", 0.25, 0.25, 0.25], ["Ga", "16e", 0.6265, 0.6265, 0.6265], ["O", "16e", 0.386, 0.386, 0.386], ["O", "16e", 0.8632, 0.8632, 0.8632]], "relaxed_in": "r²SCAN", "starting_structure": "a calculated one from the Alexandria database", "slab": {"atoms": 56, "thickness_A": 11.9, "surface_cell": {"a": 5.95, "b": 8.42, "gamma": 90.0}}}, "values": {"surface_energy_J_per_m2": 0.88, "work_function_eV": null, "tensile_surface_stress_averaged_over_directions_N_per_m": 2.4, "outer_atoms_move_out_from_slab_middle_A": {"O": -0.04}}, "ground_state": {"method": "r²SCAN", "program": "dft", "energy_above_hull_meV_per_atom": 117, "magnetic_order": "none"}, "notes_on_the_results": {"notes": ["The crystal has next to no gap, but the slab has one of 1.08 eV, and its Fermi level is taken at the middle of that. So its levels are unreliable, and aren't given as values.", "By its gap, even the slab's middle seems to have lost the crystal's carriers. So the surface energy and stress may depend on the slab's thickness, and needn't be a thick crystal's.", "Relaxed in a learned potential, the crystal itself gains a little by distorting, which may have lowered this surface energy by up to 0.07 J/m².", "The remaining notes are on the crystal's structure and ground state.", "The ground state's Fermi level lies about 2.5 eV above a gap of about 2.8 eV, with 1 electron between them for every 14 atoms, and about 0.7 eV below a gap of about 0.4 eV, with 1 hole between them for every 14 atoms."]}, "run_times": {"this_property": ["The learned potential PET-OMat, first guess at the structure, which DFT may not use (14 atoms): 9 s on 4 vCPUs (Intel Xeon).", "The learned potential PET-OMat, screening and relaxations of candidate slabs, 4 runs (at most 112 atoms): from 2.3 min (1 face) to 8.0 min (8 faces) on 16 vCPUs, summing to 16 min.", "r²SCAN relaxation in a fixed cell, 5 runs (cell with vacuum): from 31 s (42 atoms, 49 k-points, 6 steps) to 8.5 min (112 atoms, 15 k-points, 10 steps) on 16 vCPUs, summing to 13 min.", "r²SCAN single point, 7 runs: from 13 s (42 atoms, 100 k-points, cell with vacuum) to 4.8 min (112 atoms, 35 k-points, cell with vacuum) on 16 vCPUs, summing to 12 min.", "r²SCAN single point, 2 runs (14 atoms): 2.2 min (1,400 k-points) and 4.4 min (1,540 k-points) on 4 vCPUs (Intel Xeon).", "r²SCAN single point with band energies, 2 runs (cell with vacuum): 2.4 min (112 atoms, 35 k-points, bands at 14 k-points) and 2.6 min (56 atoms, 70 k-points, bands at 22 k-points) on 16 vCPUs.", "Together these used 13 vCPU-hours.", "These runs were for 5 cuts of its faces together."]}}